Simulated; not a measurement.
{"molecule": "Mo(NtBu)2Cl2", "what": "How bis(tert-butylimido)dichloromolybdenum ionises, takes up an electron and breaks into ions, in the gas", "formula": "C8H18Cl2MoN2", "ligands": {"NtBu": "tert-butylimido"}, "about": "Each species is calculated as one molecule in vacuum, in its lowest form found. Molecules are chosen to fill series, and some have never been made.", "series": ["The ions of Mo(NtBu)2X2, in the gas", "The ions of Mo(NtBu)ₙCl2, in the gas", "The ions of Mo(NtBu)2Clₙ, in the gas", "Ions by the loss of NtBu from Mo(NtBu)2X2, in the gas", "Ions by the loss of NtBu from Mo(NtBu)2Clₙ, in the gas", "Ions by the loss of X from Mo(NtBu)2X2, in the gas", "Ions by the loss of Cl from Mo(NtBu)ₙCl2, in the gas"], "method": {"program": "PySCF 2.15.1, with density fitting. Our own code converges most of its orbitals, by direct minimisation, moves the atoms, and does some of its sums in a faster order.", "structures": "Relaxed in ωB97X-D3(BJ) and def2-TZVP (def2-SVP on C and H past 12 atoms), with core potentials beyond Kr, and with diffuse s and p functions for an anion. Differences of its forces gave the harmonic vibrations. Hirshfeld's charges and spins rest on spherical, spin-restricted Hartree–Fock atoms in their ground configurations, with fractional fillings.", "search": "A neutral's shapes, conformers and spins were searched with the learned potential OrbMol-v2, and then with DFT. Each ion was relaxed in its likely spins, first in def2-SVP, from the neutral's structure, from forms that the potential proposed and, with up to 8 atoms, from stretched and bent ones. It's the lowest form that any start reached, even if its bonds changed. Other isomers weren't searched for, and may lie lower.", "energies": "Differences of single points on those structures, with all electrons and scalar relativity (X2C), in x2c-TZVPPall with diffuse s, p and d functions (on H, x2c-TZVPall with a diffuse s). Each electronic state is the lowest found in ωB97X-D3(BJ), and the other methods start from it. Open shells are unrestricted, and so is a singlet where that was found to lower it. The main method is ωB97M-V, whose VV10 term is added after convergence, and B2GP-PLYP is a double hybrid. Each species has the spin that is lowest in ωB97M-V, unless all three other functionals put another lower. PBE0, and r²SCAN more so, tend to spread a hole or an extra electron too widely, which makes such ions too stable. An anion counts only if it holds its electron, in ωB97M-V and at its own structure, since the energy of one that doesn't depends on the basis.", "shared_terms": "Every method's value includes the same spin–orbit shift, from two-component X2C with Boettger's screening, in a split-valence basis, with 30% exact and 70% non-collinear Slater exchange, whose spin part is scaled where a transition metal's spin would otherwise change. In tests that scaling itself lowered a state by up to 0.14 eV (2% of an ionisation energy), and which states had it isn't recorded. The shift can also miss much of a degenerate level's lowering, which matters most in small radicals of heavy metals. Adiabatic values and thresholds are for 0 K, with the same unscaled zero-point energies. Vertical ones have none. An affinity is positive where the anion lies below the neutral.", "neutrals_whose_search_was_refined_in_PBE0-D3(BJ)_in_dft": ["Mo(NtBu)2Cl2", "Mo(NtBu)2Cl"]}, "checks_against_measurements": ["On 24 measured vertical ionisation energies of transition metals' compounds (d⁰ and d¹⁰ halides and oxides, metallocenes and two carbonyls), ωB97M-V is off by a mean of 0.22 eV (2.3%), which passes the limit of 5% that was set beforehand, as do its trends. It had no case like this one, so this counts as unchecked.", "On 23 measured adiabatic ionisation energies of transition metals' compounds (small oxides, carbonyls, Cp compounds and three monofluorides), ωB97M-V is off by a mean of 0.22 eV (2.9%), which passes the limit of 5% that was set beforehand, as do its trends. It had no case like this one, so this counts as unchecked.", "On 36 measured adiabatic electron affinities of transition metals' compounds (mostly oxides and carbonyls, with only two halides), ωB97M-V is off by a mean of 0.20 eV (9.8%), which passes the limit of 12% that was set beforehand, as do its trends. It had no case like this one, so this counts as unchecked.", "On 14 measured vertical detachment energies (two thirds of them of metal halides' closed-shell anions), ωB97M-V is off by a mean of 0.13 eV (2.7%), but that is too few to judge. It gave no value for 1 more. Its mean signed error is -2.0%, and its largest is 0.22 eV. Its differences between related molecules are 17% off, and 5 of the 5 that are clearly not zero have the right sign. The other methods' mean errors are PBE0-D3(BJ) 11.1% on 14, r²SCAN-D4 15.0% on 14, B2GP-PLYP-D3(BJ) 5.4% on 14, CCSD(T) 1.2% on 14.", "On 16 measured thresholds of dissociative ionisation (of halomethanes, three hydrides and three carbonyls), ωB97M-V is off by a mean of 0.25 eV (2.1%), which passes the limit of 3% that was set beforehand, as do its trends. It had no case like this one, so this counts as unchecked.", "Vertical affinities and the other thresholds have no check of their own."], "check_of_the_search": "120 of these molecules, of up to 25 atoms, were drawn at random and calculated again from other starts, with twice the search. Of 63 main-group ones, 59 kept their ionisation energies and adiabatic affinity within 0.05 eV (about 0.5% of an ionisation energy), and in 1 a value changed by over 0.2 eV or only one search found the ion. Of 57 with a transition metal, 54 kept their ionisation energies and adiabatic affinity within 0.05 eV (about 0.5% of an ionisation energy), and in none a value changed by over 0.2 eV or only one search found the ion.", "check_in_a_second_code": "Psi4 1.11 repeated ωB97M-V's single points for 56 small molecules drawn at random, from its own first guess and with no search for the electronic state. Of 99 adiabatic ionisation energies and affinities, 88 agree within 0.02 eV (about 0.2% of an ionisation energy, or 1% of an affinity), and 9 differ by over 0.1 eV. In 8 of those Psi4's total energies are the higher, as they would be if it stopped in a higher state. The median difference is 0.3 meV. ", "doubts": ["Some of these results are doubtful; see the notes after them."], "ionisation": {"vertical_ionisation_energy": {"eV": {"ωB97M-V": 8.91, "PBE0-D3(BJ)": 8.63, "r²SCAN-D4": 8.45, "B2GP-PLYP-D3(BJ)": 9.38}, "agreement": "They agree on its sign, and span 0.93 eV (10% of ωB97M-V's).", "of_which_eV": {"spin–orbit": 0.0}}, "adiabatic_ionisation_energy": {"eV": {"ωB97M-V": 8.23, "PBE0-D3(BJ)": 7.96, "r²SCAN-D4": 7.82, "B2GP-PLYP-D3(BJ)": 8.7}, "agreement": "They agree on its sign, and span 0.88 eV (11% of ωB97M-V's).", "of_which_eV": {"zero-point": -0.06, "spin–orbit": 0.0}}, "the_ion's_relaxation_from_the_neutral's_structure_in_ωB97M-V_eV": -0.63, "the_orbital_that_is_emptied_in_ωB97M-V": {"percent_on": {"N 2p": 68, "C 2p": 12, "Cl 3p": 7, "Mo 4d": 6}, "rms_radius_Å": 2.2, "without_that_electron_it_is_a": "doublet"}}, "attachment": {"vertical_electron_affinity": {"eV": {"ωB97M-V": 1.08, "PBE0-D3(BJ)": 0.91, "r²SCAN-D4": 0.73, "B2GP-PLYP-D3(BJ)": 0.55}, "agreement": "They agree on its sign, and span 0.53 eV (49% of ωB97M-V's).", "of_which_eV": {"spin–orbit": 0.0}}, "adiabatic_electron_affinity": {"eV": {"ωB97M-V": 1.81, "PBE0-D3(BJ)": 1.59, "r²SCAN-D4": 1.52, "B2GP-PLYP-D3(BJ)": 1.29}, "agreement": "They agree on its sign, and span 0.52 eV (29% of ωB97M-V's).", "of_which_eV": {"zero-point": 0.07, "spin–orbit": 0.0}}, "anion's_vertical_detachment_energy": {"eV": {"ωB97M-V": 2.33, "PBE0-D3(BJ)": 2.14, "r²SCAN-D4": 1.95, "B2GP-PLYP-D3(BJ)": 1.75}, "agreement": "They agree on its sign, and span 0.58 eV (25% of ωB97M-V's).", "of_which_eV": {"spin–orbit": 0.0}}, "the_ion's_relaxation_from_the_neutral's_structure_in_ωB97M-V_eV": -0.65, "the_extra_electron's_orbital_in_the_relaxed_anion_in_ωB97M-V": {"percent_on": {"Mo 4d": 63, "Cl 3p": 16, "N 2p": 10, "beyond the free atoms' filled and partly filled shells": 6}, "rms_radius_Å": 1.7, "without_that_electron_it_is_a": "singlet"}}, "breaking": {"a_threshold_is": "The least energy that an electron has to bring, for two parts at rest in their lowest forms. An ion can appear later than that, since no barrier or rate of breaking is calculated, and attachment happens only at the molecule's resonances, which aren't calculated either. A negative threshold means that the step gives out energy. To break a bond into neutrals or an ion pair, an electron usually has to excite the molecule first, which can take several eV more than the energy given. Only the breaks that are listed were calculated, and another, such as one within a ligand or the loss of H2 or HX, may need less.", "breaks": [{"parts": [{"species": "Mo(NtBu)Cl2", "name": "(tert-butylimido)dichloromolybdenum", "spins": {"Mo(NtBu)Cl2": "triplet", "Mo(NtBu)Cl2⁺": "doublet", "Mo(NtBu)Cl2⁻": "doublet"}, "in_ωB97M-V_eV": {"adiabatic ionisation energy": 7.97, "adiabatic electron affinity": 1.59}}, {"species": "NtBu", "name": "tert-butylnitrene", "spins": {"NtBu": "triplet", "NtBu⁺": "doublet", "NtBu⁻": "doublet"}, "in_ωB97M-V_eV": {"adiabatic ionisation energy, to NtBu⁺ (rearranged)": 6.0, "adiabatic electron affinity": 0.28}, "notes": ["NtBu⁺ has 1 stretched or broken C–C bond (2.60 Å) and 1 new C–N contact at a bonding distance (1.42 Å)."]}], "thresholds": [{"bond dissociation energy at 0 K": "Mo(NtBu)2Cl2 → Mo(NtBu)Cl2 + NtBu", "eV": {"ωB97M-V": 4.18, "PBE0-D3(BJ)": 4.29, "r²SCAN-D4": 4.47, "B2GP-PLYP-D3(BJ)": 5.14}, "agreement": "They agree on its sign, and span 0.96 eV (23% of ωB97M-V's).", "of_which_eV": {"zero-point": -0.15, "spin–orbit": 0.0}}, {"dissociative ionisation": "e⁻ + Mo(NtBu)2Cl2 → Mo(NtBu)Cl2⁺ + NtBu + 2 e⁻", "eV": {"ωB97M-V": 12.16, "PBE0-D3(BJ)": 12.12, "r²SCAN-D4": 12.1, "B2GP-PLYP-D3(BJ)": 12.84}, "agreement": "They agree on its sign, and span 0.74 eV (6% of ωB97M-V's).", "of_which_eV": {"zero-point": -0.13, "spin–orbit": 0.0}, "dissociation_energy_of_Mo(NtBu)2Cl2⁺_into_these_in_ωB97M-V_eV": 3.93}, {"dissociative ionisation": "e⁻ + Mo(NtBu)2Cl2 → Mo(NtBu)Cl2 + NtBu⁺ (rearranged) + 2 e⁻", "eV": {"ωB97M-V": 10.19, "PBE0-D3(BJ)": 10.21, "r²SCAN-D4": 10.37, "B2GP-PLYP-D3(BJ)": 11.15}, "agreement": "They agree on its sign, and span 0.96 eV (9% of ωB97M-V's).", "of_which_eV": {"zero-point": -0.15, "spin–orbit": 0.0}, "dissociation_energy_of_Mo(NtBu)2Cl2⁺_into_these_in_ωB97M-V_eV": 1.96}, {"dissociative attachment": "e⁻ + Mo(NtBu)2Cl2 → Mo(NtBu)Cl2⁻ + NtBu", "eV": {"ωB97M-V": 2.59, "PBE0-D3(BJ)": 2.93, "r²SCAN-D4": 3.11, "B2GP-PLYP-D3(BJ)": 3.59}, "agreement": "They agree on its sign, and span 1.00 eV (39% of ωB97M-V's).", "of_which_eV": {"zero-point": -0.17, "spin–orbit": 0.0}, "dissociation_energy_of_Mo(NtBu)2Cl2⁻_into_these_in_ωB97M-V_eV": 4.4}, {"dissociative attachment": "e⁻ + Mo(NtBu)2Cl2 → Mo(NtBu)Cl2 + NtBu⁻", "eV": {"ωB97M-V": 3.9, "PBE0-D3(BJ)": 4.09, "r²SCAN-D4": 4.18, "B2GP-PLYP-D3(BJ)": 4.9}, "agreement": "They agree on its sign, and span 1.00 eV (26% of ωB97M-V's).", "of_which_eV": {"zero-point": -0.23, "spin–orbit": 0.0}, "dissociation_energy_of_Mo(NtBu)2Cl2⁻_into_these_in_ωB97M-V_eV": 5.71}, {"ion pair": "e⁻ + Mo(NtBu)2Cl2 → Mo(NtBu)Cl2⁻ + NtBu⁺ (rearranged) + e⁻", "eV": {"ωB97M-V": 8.59, "PBE0-D3(BJ)": 8.85, "r²SCAN-D4": 9.01, "B2GP-PLYP-D3(BJ)": 9.6}, "agreement": "They agree on its sign, and span 1.01 eV (12% of ωB97M-V's).", "of_which_eV": {"zero-point": -0.17, "spin–orbit": 0.0}}]}, {"parts": [{"species": "Mo(NtBu)2Cl", "name": "bis(tert-butylimido)chloromolybdenum", "spins": {"Mo(NtBu)2Cl": "doublet", "Mo(NtBu)2Cl⁺": "singlet", "Mo(NtBu)2Cl⁻": "singlet"}, "in_ωB97M-V_eV": {"adiabatic ionisation energy": 7.39, "adiabatic electron affinity": 1.75}}, {"species": "Cl", "name": "chlorine atom", "spins": {"Cl": "doublet", "Cl⁺": "triplet", "Cl⁻": "singlet"}, "in_ωB97M-V_eV": {"adiabatic ionisation energy": 12.99, "adiabatic electron affinity": 3.59}}], "thresholds": [{"bond dissociation energy at 0 K": "Mo(NtBu)2Cl2 → Mo(NtBu)2Cl + Cl", "eV": {"ωB97M-V": 4.11, "PBE0-D3(BJ)": 4.21, "r²SCAN-D4": 4.32, "B2GP-PLYP-D3(BJ)": 4.57}, "agreement": "They agree on its sign, and span 0.46 eV (11% of ωB97M-V's).", "of_which_eV": {"zero-point": -0.06, "spin–orbit": -0.04}}, {"dissociative ionisation": "e⁻ + Mo(NtBu)2Cl2 → Mo(NtBu)2Cl⁺ + Cl + 2 e⁻", "eV": {"ωB97M-V": 11.51, "PBE0-D3(BJ)": 11.44, "r²SCAN-D4": 11.48, "B2GP-PLYP-D3(BJ)": 11.4}, "agreement": "They agree on its sign, and span 0.11 eV (1% of ωB97M-V's).", "of_which_eV": {"zero-point": -0.04, "spin–orbit": -0.04}, "dissociation_energy_of_Mo(NtBu)2Cl2⁺_into_these_in_ωB97M-V_eV": 3.28}, {"dissociative ionisation": "e⁻ + Mo(NtBu)2Cl2 → Mo(NtBu)2Cl + Cl⁺ + 2 e⁻", "eV": {"ωB97M-V": 17.1, "PBE0-D3(BJ)": 17.18, "r²SCAN-D4": 17.35, "B2GP-PLYP-D3(BJ)": 17.46}, "agreement": "They agree on its sign, and span 0.36 eV (2% of ωB97M-V's).", "of_which_eV": {"zero-point": -0.06, "spin–orbit": -0.01}, "dissociation_energy_of_Mo(NtBu)2Cl2⁺_into_these_in_ωB97M-V_eV": 8.87}, {"dissociative attachment": "e⁻ + Mo(NtBu)2Cl2 → Mo(NtBu)2Cl⁻ + Cl", "eV": {"ωB97M-V": 2.36, "PBE0-D3(BJ)": 2.72, "r²SCAN-D4": 2.88, "B2GP-PLYP-D3(BJ)": 2.89}, "agreement": "They agree on its sign, and span 0.53 eV (22% of ωB97M-V's).", "of_which_eV": {"zero-point": -0.12, "spin–orbit": -0.04}, "dissociation_energy_of_Mo(NtBu)2Cl2⁻_into_these_in_ωB97M-V_eV": 4.17}, {"dissociative attachment": "e⁻ + Mo(NtBu)2Cl2 → Mo(NtBu)2Cl + Cl⁻", "eV": {"ωB97M-V": 0.53, "PBE0-D3(BJ)": 0.69, "r²SCAN-D4": 0.75, "B2GP-PLYP-D3(BJ)": 1.06}, "agreement": "They agree on its sign, and span 0.53 eV (100% of ωB97M-V's).", "of_which_eV": {"zero-point": -0.06, "spin–orbit": 0.0}, "dissociation_energy_of_Mo(NtBu)2Cl2⁻_into_these_in_ωB97M-V_eV": 2.33}, {"ion pair": "e⁻ + Mo(NtBu)2Cl2 → Mo(NtBu)2Cl⁺ + Cl⁻ + e⁻", "eV": {"ωB97M-V": 7.92, "PBE0-D3(BJ)": 7.92, "r²SCAN-D4": 7.91, "B2GP-PLYP-D3(BJ)": 7.89}, "agreement": "They agree on its sign, and span 0.03 eV (0% of ωB97M-V's).", "of_which_eV": {"zero-point": -0.04, "spin–orbit": 0.0}}]}], "notes": ["In ωB97M-V the lowest dissociative ionisation here is e⁻ + Mo(NtBu)2Cl2 → Mo(NtBu)Cl2 + NtBu⁺ (rearranged) + 2 e⁻, at 10.19 eV. It's the lowest in the other methods too.", "Of the thresholds given, the lowest whose ion keeps its own bonds is e⁻ + Mo(NtBu)2Cl2 → Mo(NtBu)2Cl⁺ + Cl + 2 e⁻, at 11.51 eV.", "In ωB97M-V the lowest dissociative attachment here is e⁻ + Mo(NtBu)2Cl2 → Mo(NtBu)2Cl + Cl⁻, at 0.53 eV. It's the lowest in the other methods too."]}, "structures": [{"species": "Mo(NtBu)2Cl2", "spin": "singlet", "in_ωB97X-D3(BJ)": {"parts": [{"part": "Mo", "count": 1, "Hirshfeld_charge_e": 0.7}, {"part": "NtBu", "count": 2, "distances_Å": {"Mo–N": 1.703}, "Hirshfeld_charge_e": -0.11}, {"part": "Cl", "count": 2, "distances_Å": {"Mo–Cl": 2.288}, "Hirshfeld_charge_e": -0.24}], "angles_degrees": {"Cl–Mo–Cl": [119], "Cl–Mo–N": [107], "N–Mo–N": [110]}, "zero_point_energy_eV": 7.031, "atoms_Å": "Mo 0.000 0.000 0.000; C 3.741 -0.592 -1.399; C 3.023 0.482 -0.570; C 3.681 0.632 0.808; C 3.000 1.816 -1.325; N 1.663 0.026 -0.367; H 3.242 -0.724 -2.371; H 3.730 -1.556 -0.870; H 4.788 -0.299 -1.577; H 3.151 1.382 1.413; H 4.730 0.948 0.695; H 3.658 -0.326 1.349; H 2.465 1.707 -2.281; H 4.027 2.152 -1.535; H 2.497 2.592 -0.732; C -1.829 3.207 1.622; C -0.529 2.952 0.848; C 0.688 3.263 1.727; C -0.503 3.766 -0.452; N -0.513 1.547 0.493; H -1.862 2.591 2.533; H -1.898 4.268 1.912; H -2.702 2.954 1.002; H 0.692 2.620 2.620; H 0.662 4.315 2.053; H 1.623 3.096 1.174; H 0.416 3.563 -1.020; H -0.545 4.843 -0.225; H -1.364 3.506 -1.084; Cl -0.269 -1.391 1.797; Cl -1.102 -0.486 -1.946"}}, {"species": "Mo(NtBu)2Cl2⁺", "spin": "doublet", "⟨S²⟩_in_ωB97M-V": 0.83, "starts_relaxed": {"by the learned potential": 36, "by DFT": 3}, "in_ωB97X-D3(BJ)": {"parts": [{"part": "Mo", "count": 1, "Hirshfeld_charge_e": 0.79, "Hirshfeld_spin": -0.24}, {"part": "NtBu", "count": 2, "distances_Å": {"Mo–N": 1.725}, "Hirshfeld_charge_e": 0.21, "Hirshfeld_spin": 0.63}, {"part": "Cl", "count": 2, "distances_Å": {"Mo–Cl": 2.229}, "Hirshfeld_charge_e": -0.11, "Hirshfeld_spin": -0.01}], "angles_degrees": {"Cl–Mo–Cl": [119], "Cl–Mo–N": [109, 110], "N–Mo–N": [98]}, "zero_point_energy_eV": 6.975, "atoms_Å": "Mo 0.000 0.000 0.000; C 3.285 1.608 -1.261; C 2.865 0.125 -1.337; C 2.712 -0.335 -2.796; C 3.812 -0.776 -0.537; N 1.563 0.066 -0.727; H 3.341 1.947 -0.215; H 2.583 2.245 -1.818; H 4.283 1.706 -1.712; H 2.376 -1.381 -2.844; H 3.691 -0.264 -3.293; H 1.995 0.299 -3.338; H 3.882 -0.444 0.510; H 4.816 -0.732 -0.985; H 3.470 -1.821 -0.557; C -1.533 2.916 1.952; C -0.101 2.845 1.378; C 0.954 2.901 2.491; C 0.122 3.918 0.303; N -0.004 1.560 0.738; H -1.700 2.122 2.694; H -1.655 3.890 2.449; H -2.283 2.834 1.152; H 0.794 2.098 3.225; H 0.878 3.869 3.008; H 1.968 2.810 2.074; H 1.130 3.835 -0.129; H 0.026 4.911 0.765; H -0.624 3.832 -0.501; Cl -0.017 -1.572 1.580; Cl -1.558 -0.072 -1.593"}}, {"species": "Mo(NtBu)2Cl2⁻", "spin": "doublet", "⟨S²⟩_in_ωB97M-V": 0.76, "starts_relaxed": {"by the learned potential": 36, "by DFT": 3}, "in_ωB97X-D3(BJ)": {"parts": [{"part": "Mo", "count": 1, "Hirshfeld_charge_e": 0.57, "Hirshfeld_spin": 0.83}, {"part": "NtBu", "count": 1, "distances_Å": {"Mo–N": 1.755}, "Hirshfeld_charge_e": -0.41, "Hirshfeld_spin": 0.0}, {"part": "NtBu", "count": 1, "distances_Å": {"Mo–N": 1.735}, "Hirshfeld_charge_e": -0.36, "Hirshfeld_spin": 0.01}, {"part": "Cl", "count": 2, "distances_Å": {"Mo–Cl": 2.39}, "Hirshfeld_charge_e": -0.4, "Hirshfeld_spin": 0.08}], "angles_degrees": {"Cl–Mo–Cl": [95], "Cl–Mo–N": [111, 113], "N–Mo–N": [113]}, "zero_point_energy_eV": 6.957, "atoms_Å": "Mo 0.000 0.000 0.000; C 3.918 -1.056 -1.000; C 3.011 0.038 -0.411; C 3.444 0.360 1.028; C 3.091 1.307 -1.274; N 1.648 -0.450 -0.399; H 3.592 -1.305 -2.023; H 3.847 -1.971 -0.391; H 4.973 -0.731 -1.032; H 2.792 1.143 1.444; H 4.492 0.707 1.062; H 3.346 -0.536 1.661; H 2.749 1.089 -2.298; H 4.124 1.697 -1.319; H 2.430 2.080 -0.855; C -1.738 2.651 2.106; C -0.576 2.887 1.129; C 0.597 3.564 1.855; C -1.041 3.752 -0.052; N -0.142 1.618 0.611; H -1.417 1.977 2.916; H -2.092 3.600 2.547; H -2.576 2.165 1.583; H 0.945 2.928 2.684; H 0.303 4.547 2.264; H 1.440 3.710 1.161; H -0.208 3.911 -0.756; H -1.406 4.735 0.294; H -1.849 3.239 -0.597; Cl -1.057 -1.569 1.462; Cl -1.522 -0.363 -1.808"}}], "notes_on_the_results": {"doubts": ["ωB97M-V lies 0.36 eV outside the other functionals' range for e⁻ + Mo(NtBu)2Cl2 → Mo(NtBu)2Cl⁻ + Cl (and over 0.3 eV for 1 more threshold), so the main value is unsure. In smaller compounds of transition metals where it did so, CCSD(T) usually lay towards the others.", "The double hybrid lies 0.78 eV outside the other functionals' range for e⁻ + Mo(NtBu)2Cl2 → Mo(NtBu)Cl2 + NtBu⁺ (rearranged) + 2 e⁻ (and over 0.6 eV for 3 more thresholds). Either side may be wrong, as where one determinant describes a species badly.", "In the reference determinant of B2GP-PLYP-D3(BJ), Mo(NtBu)2Cl2⁺ is a mixture of spins (⟨S²⟩ is 1.08, against 0.75 for a pure doublet), which makes B2GP-PLYP-D3(BJ) less sure.", "The methods disagree on the spin of Mo(NtBu)Cl2⁻: the quartet is lower in PBE0-D3(BJ) and r²SCAN-D4, by up to 0.05 eV. The relaxed Mo(NtBu)Cl2⁻ is taken as the doublet in every method.", "In the reference determinant of B2GP-PLYP-D3(BJ), Mo(NtBu)2Cl is a mixture of spins (⟨S²⟩ is 0.91, against 0.75 for a pure doublet), which makes B2GP-PLYP-D3(BJ) less sure.", "In the reference determinant of B2GP-PLYP-D3(BJ), Mo(NtBu)2Cl2⁺ at the neutral's structure is a mixture of spins (⟨S²⟩ is 1.05, against 0.75 for a pure doublet), which makes B2GP-PLYP-D3(BJ) less sure."]}, "run_times": ["ωB97X-D3(BJ) relaxations of a neutral species, with its vibrations, and its single points in four functionals and with spin–orbit coupling, and its ions at that structure, its Hartree–Fock orbitals and its dipole in small fields, in PySCF, 2 runs (30 to 31 atoms): 4,177 to 7,158 s each on 16 vCPUs (AMD EPYC).", "search over the ions' shapes, conformers and spins, with the learned potential OrbMol-v2, 4 runs (14 to 31 atoms): 115 to 226 s each on 4 vCPUs (AMD EPYC, Intel Xeon).", "ωB97X-D3(BJ) relaxations of a cation, with its vibrations, and its single points in four functionals and with spin–orbit coupling, in PySCF, 2 runs (30 to 31 atoms): 2,727 to 5,281 s each on 16 vCPUs (AMD EPYC).", "ωB97X-D3(BJ) relaxations of an anion, with its vibrations, and its single points in four functionals and with spin–orbit coupling, in PySCF, 2 runs (30 to 31 atoms): 4,897 to 6,565 s each on 16 vCPUs (AMD EPYC).", "search over shapes, conformers and spins, with the learned potential OrbMol-v2, 2 runs (14 to 17 atoms): 24 to 61 s each on 4 vCPUs (AMD EPYC).", "ωB97X-D3(BJ) relaxations of a neutral species, with its vibrations, and its single points in four functionals and with spin–orbit coupling, and its ions at that structure, its Hartree–Fock orbitals and its dipole in small fields, in PySCF (17 atoms): 2,321 s on 8 vCPUs (AMD EPYC).", "ωB97X-D3(BJ) relaxations of a cation, with its vibrations, and its single points in four functionals and with spin–orbit coupling, in PySCF (17 atoms): 1,693 s on 8 vCPUs (AMD EPYC).", "ωB97X-D3(BJ) relaxations of an anion, with its vibrations, and its single points in four functionals and with spin–orbit coupling, in PySCF (17 atoms): 3,327 s on 8 vCPUs (Intel Xeon).", "ωB97X-D3(BJ) relaxations of a neutral species, with its vibrations, and its single points in four functionals and with spin–orbit coupling, and its ions at that structure, its Hartree–Fock orbitals and its dipole in small fields, in PySCF, 2 runs (1 to 14 atoms): 20 to 732 s each on 4 vCPUs (AMD EPYC).", "ωB97X-D3(BJ) relaxations of a cation, with its vibrations, and its single points in four functionals and with spin–orbit coupling, in PySCF, 2 runs (1 to 14 atoms): 14 to 588 s each on 4 vCPUs (AMD EPYC).", "ωB97X-D3(BJ) relaxations of an anion, with its vibrations, and its single points in four functionals and with spin–orbit coupling, in PySCF, 2 runs (1 to 14 atoms): 13 to 656 s each on 4 vCPUs (AMD EPYC)."]}